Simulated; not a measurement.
{"fragment": "CCHCO", "formula": "C3HO", "face": "Ru(0001)", "about": "Part of a network of reactions for the thermal atomic layer deposition of Ru on itself. The slab was cut from the crystal at rev-vdW-DF2's lattice (a = 2.711, c = 4.276 Å), and is 6.4 Å thick, with its lowest 50% of atoms held. In rev-vdW-DF2's tests of this slab with Cl, CO and an adatom, a finer k-mesh than the energies' moved an energy of adsorption by up to 0.01 eV (0.5%), a wider cell (where the site was the same) by 0.01 eV (0.6%), and more held layers by 0.07 eV (3.3%), where the percentages are of those energies' mean size.", "method": "Plane-wave PAW DFT. rev-vdW-DF2 made the structures and vibrations, from starts that learned potentials proposed, and r²SCAN+rVV10, optB88-vdW and RPBE are single points on those structures. optB88-vdW is close kin to rev-vdW-DF2, so their agreement shows little, and RPBE has no dispersion, so it binds large fragments too weakly. A star marks what is adsorbed. Each fragment is alone in its cell on a clean face, where a film that grows is crowded and rough. Energies are electronic, with no zero-point energy unless they say so. The slab is Ru64, with its lowest 32 atoms held, in a cell of 1.02 nm² by 22.5 Å, with a dipole correction. Its k-mesh is 2×2 shifted for structures and 3×3 shifted for energies, which are extrapolated from a Gaussian smearing of 0.2 eV. Each energy had a search for lower electronic states. rev-vdW-DF2's also tested for a magnet, and the other methods have spin only where it found one. Free molecules and solids were relaxed in rev-vdW-DF2 too, in cells and meshes of their own, and each method has one cutoff for them and the slab. Atoms count as bonded within 1.22 times the sum of their covalent radii plus 0.1 Å, and hollows of different stacking aren't told apart. Wavenumbers are with the slab held still, so by the reduced mass the stretch of a bond to one of its atoms is too low, by up to about half where that atom is much the lighter.", "search": "The learned potential PET-MAD relaxed 112 starts, which were made by docking it at random sites. It then tried 64 changes to the lowest. Another learned potential relaxed 144 more starts. DFT relaxed 3 of the proposed structures.", "known_errors": ["Against 9 binding energies of H, O and small molecules on Ru, Rh and Ir, derived from measurements, the mean absolute error was 0.33 eV (29% of the mean size) in rev-vdW-DF2, 0.49 (43%) in r²SCAN+rVV10, 0.33 (29%) in optB88-vdW and 0.29 (25%) in RPBE. In rev-vdW-DF2, all of them were too strong. RPBE's error is mostly that of NH₃ and two alkanes, which it binds too weakly or not at all. In rev-vdW-DF2, 7 differences between them of over 0.2 eV (0.61 on average) were 25% off, and 100% had the right sign. So rev-vdW-DF2 missed our pass mark (0.2 eV and 25%, with differences under 50% off and 85% right in sign). Trends between faces are barely tested. No measured case had a halogen, a precursor or a large ligand, or was on Mo or a compound.", "A random 75 early fragments were searched again, about three times as hard and from another seed. In rev-vdW-DF2 that found a state over 0.1 eV lower (3% of a mean formation energy) in 6 of them, by at most 0.8 eV. The larger ones among them had had about 50 to 65 starts on PET-MAD, where later ones have 112."], "first_starts_that_became_something_else_on_PET-MAD": {"CHCCO*": 1}, "formation_energy_eV": {"reaction": "3 CH4(g) + H2O(g) → CCHCO* + 6.5 H2(g)", "rev-vdW-DF2": 3.09, "r²SCAN+rVV10": 3.43, "optB88-vdW": 3.17, "RPBE": 4.44, "range": "1.35 eV, 38% of their mean size (0.34 eV without RPBE)", "signs": "agree"}, "in_rev-vdW-DF2": {"bonded": "C to 3 Ru (×2); C to 1 Ru; O to 1 Ru", "bonds_to_the_slab_Å": {"C1–Ru(s)": [2.0, 2.04, 2.09], "C2–Ru(s)": [2.2], "C4–Ru(s)": [2.09, 2.25, 2.49], "O5–Ru(s)": [2.12]}, "own_bonds_Å": {"C1–C2": 1.44, "C2–H3": 1.1, "C2–C4": 1.46, "C4–O5": 1.3}, "bader_charge_e": -1.06, "bader_charges_e": {"C1": -0.49, "C2": -0.08, "H3": 0.08, "C4": 0.45, "O5": -1.01}, "work_function_eV": {"clean": 5.3, "with_it": 5.28}, "d_band_centre_of_the_bonded_atoms_when_clean_eV": -1.46, "largest_move_of_a_slab_atom_Å": 0.12, "wavenumbers_cm-1": "180 226 309 327 439 453 480 541 615 804 1019 1109 1221 1251 3031", "poses_and_their_eV_above_it_on_the_structures_mesh": [["C to 3 Ru (×2); C to 1 Ru; O to 1 Ru", 0.0], ["C to 3 Ru (×2); C to 1 Ru; O to 1 Ru", 0.36], ["C to 3 Ru; C to 1 Ru (×2)", 0.38]], "structure_Å": "C1 0.00 0.00 1.27; C2 0.25 1.15 2.09; H3 -0.41 1.48 2.90; C4 1.34 2.02 1.64; O5 1.46 3.26 2.06; Ru(s) -1.48 -0.78 0.11; Ru(s) 1.36 -0.82 0.06; Ru(s) -0.12 1.64 -0.02; Ru(s) 1.29 3.95 0.07; Ru(s) 2.64 1.56 0.08"}, "run_times": ["a search for a fragment's poses with the learned potential PET-MAD (69 atoms): 310 s on 16 vCPUs (AMD EPYC).", "relaxations with a learned potential, and not DFT (69 atoms): 14 s on one shared H100.", "rev-vdW-DF2 relaxation of a slab, 4 runs (64 to 69 atoms): 29 to 76 s each on 16 vCPUs (AMD EPYC).", "rev-vdW-DF2 single point on a slab, with a search for lower electronic states, 3 runs (64 to 69 atoms): 16 to 310 s each on 16 vCPUs (AMD EPYC).", "r²SCAN+rVV10 single point on a slab, with a search for lower electronic states, 2 runs (64 to 69 atoms): 130 to 149 s each on 16 vCPUs (AMD EPYC).", "optB88-vdW single point on a slab, with a search for lower electronic states, 2 runs (64 to 69 atoms): 32 to 41 s each on 16 vCPUs (AMD EPYC).", "RPBE single point on a slab, with a search for lower electronic states, 2 runs (64 to 69 atoms): 24 to 32 s each on 16 vCPUs (AMD EPYC).", "rev-vdW-DF2 force constants of an adsorbate by finite differences in the DFT code (69 atoms): 333 s on 16 vCPUs (AMD EPYC)."]}